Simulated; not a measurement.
{"formula": "MgIn12Sn6", "space_group": "R-3", "property": "Bader charges", "method": {"name": "r²SCAN, with Bader's analysis of the density", "program": "our DFT code", "known_error": "In our tests on over 100 crystals, our DFT code's and VASP's mean charges of an element differed by 0.01 e in the median, and by about 0.3 e at most, in perchlorates, where our DFT code's match a calculation with all the electrons."}, "notes": ["Sites are numbered by element in the order of the structure's list, and are given only where an element's atoms differ by 0.05 e or more.", "A Bader charge is not an oxidation state: in a salt it's usually smaller, and in an alloy it also counts how the atoms share the space.", "Our own script averages the atoms' charges, and gives any maximum of the density on a bond between two like atoms of a non-metal or metalloid to those atoms.", "Electrons between the atoms, as in an electride, count as an atom's unless the density has a maximum there.", "The values leave out spin–orbit coupling.", "The remaining notes are on the crystal's structure and ground state.", "r²SCAN puts grey tin, the reference for Sn, about 0.1 eV per atom too far below white tin, the metal (against the real difference in Mehl et al., arXiv:2010.07168). So a metal's formation energy can be about 0.1 eV too high for each Sn atom, as our fit to measured intermetallics also finds, with a wide scatter. That changes its energy above the hull only where elemental Sn is a competing phase."], "caution": "The crystal's structure or ground state is in some doubt; see the notes after the results.", "values": {"mean_charges_e": {"Mg": 1.49, "In": 0.04, "Sn": -0.32}, "charges_of_unlike_sites_e": {"In1": 0.0, "In2": 0.08}, "mean_basin_volumes_Å3": {"Mg": 7.5, "In": 27.1, "Sn": 31.1}}, "structure": {"cell": {"a": 14.716, "c": 8.31}, "sites": [["Mg", "3a", 0, 0, 0], ["In", "18f", 0.0413, 0.2417, 0.0273], ["In", "18f", 0.038, 0.4433, 0.1105], ["Sn", "18f", 0.0706, 0.1437, 0.7031]], "relaxed_in": "r²SCAN", "starting_structure": "a calculated one from the Alexandria database"}, "ground_state": {"method": "r²SCAN", "program": "our DFT code", "energy_above_hull_meV_per_atom": 91, "magnetic_order": "none"}, "notes_on_the_results": {"notes": ["The remaining notes are on the crystal's structure and ground state.", "The crystal's relaxation moved far from the starting structure."]}, "run_times": {"this_property": ["Our DFT code, r²SCAN single point with Bader charges (19 atoms, 6×6×6 k-mesh): 32 s on 16 vCPUs (Intel Xeon)."]}}